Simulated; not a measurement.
{"formula": "NaCrP2Se6", "space_group": "C2", "property": "band gap", "method": {"name": "HSE06, without phonons or spin–orbit coupling", "program": "dft", "known_error": "In our tests on 44 magnetic insulators of 3d metals, HSE06 missed the measured gap, mostly an edge of absorption, by 0.7 eV on average, and was usually too wide."}, "notes": ["The least direct gap is taken within one spin.", "HSE06's band edges were sought on its k-mesh, at points where the ground state's bands lie at or near their edges, and where its own levels pointed to a narrower gap. So a place that symmetry doesn't fix is usually taken from those bands, and is only rough.", "HSE06 can open a false gap in a magnetic chalcogenide, pnictide or intermetallic compound of V, Cr, Fe, Co or Ni that is really a metal, or make a real gap far too wide: in one of our tests three times the measured one.", "Coordinates of k are in the reciprocal axes of the conventional cell.", "The remaining notes are on the crystal's structure and ground state.", "r²SCAN+rVV10 can choose the wrong magnetic order, or give one to a crystal that really has none."], "caution": "The crystal's structure or ground state is in some doubt; see the notes after the results.", "structure": {"cell": {"a": 6.388, "b": 11.076, "c": 7.057, "beta": 106.45}, "sites": [["Na", "2a", 0, 0, 0], ["Cr", "2a", 0, 0.6663, 0], ["P", "4c", 0.0509, 0.3336, 0.1622], ["Se", "4c", 0.2085, 0.51, 0.2537], ["Se", "4c", 0.222, 0.6798, 0.7498], ["Se", "4c", 0.248, 0.8099, 0.251]], "relaxed_in": "r²SCAN+rVV10", "starting_structure": "a calculated one, made by putting other elements into a structure from the Materials Project or the Crystallography Open Database and relaxing it with the learned potential PET-OMat"}, "values": {"band_gap_eV": 1.93, "gap_type": "indirect", "valence_top_at": "near k = (0.3, 0.99, −0.12)", "conduction_bottom_at": "near k = (0.69, 0, −0.41)", "least_direct_gap_eV": 2.04, "least_direct_gap_at": "near k = (0.69, 0, −0.34)"}, "ground_state": {"method": "r²SCAN+rVV10", "program": "dft", "energy_above_hull_meV_per_atom": 0, "band_gap_eV": 1.18, "magnetic_order": "ferromagnetic", "kind_of_order_is_decided_in_this_method": false}, "notes_on_the_results": {"notes": ["Both edges belong to the majority spin.", "The remaining notes are on the crystal's structure and ground state.", "The magnetic order is undecided, since the lowest states are too close to rank with confidence.", "The gap depends on the order: in r²SCAN+rVV10 and on the same k-points, another state, with opposed spins and no net moment, has a gap that is 0.12 eV wider."]}, "run_times": {"this_property": ["HSE06 single point with band energies (10 atoms, 30 k-points, bands at 8 k-points, spin-polarised): 59 s on 16 vCPUs (Intel Xeon)."]}}